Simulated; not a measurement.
{"formula": "Sc2Hf3TaN6", "space_group": "C2/m", "property": "plasma frequency and Fermi velocity", "method": {"name": "r²SCAN", "program": "The DFT code and BoltzTraP2 26.3.1", "known_error": "In our tests on 28 metals, its plasma frequencies missed the measured ones by 13% in the median and were mostly too high, most of all in the magnets Fe and FeSn, at 1.7 and 2.6 times the measured."}, "notes": ["BoltzTraP2 interpolated the bands from 3757 irreducible k-points. The sums over the Fermi surface are at 300 K, without spin–orbit coupling. The plasma frequency is Drude's, unscreened. All electrons are taken to have one mean free path λ, which isn't calculated. Correlations that make electrons heavier are left out."], "values": {"plasma_frequency_eV": 5.72, "rms_fermi_velocity_1e5_m_per_s": 7.46, "resistivity_times_mean_free_path_1e-16_ohm_m2": 11.9, "lowest_plasma_frequency_eV": 4.76, "highest_plasma_frequency_eV": 6.9, "resistivity_times_mean_free_path_along_best_axis_1e-16_ohm_m2": 8.54, "resistivity_times_mean_free_path_along_worst_axis_1e-16_ohm_m2": 16.5}, "structure": {"cell": {"a": 5.496, "b": 9.533, "c": 5.481, "beta": 109.61}, "sites": [["Sc", "4g", 0, 0.1662, 0], ["Hf", "2c", 0, 0, 0.5], ["Hf", "4h", 0, 0.3317, 0.5], ["Ta", "2b", 0, 0.5, 0], ["N", "4i", 0.2508, 0, 0.2552], ["N", "8j", 0.2498, 0.3332, 0.2488]], "relaxed_in": "r²SCAN", "starting_structure": "a calculated one from the Alexandria database"}, "ground_state": {"method": "r²SCAN", "program": "dft", "energy_above_hull_meV_per_atom": 59, "magnetic_order": "none"}, "notes_on_the_results": {"notes": ["The plasma frequency is 6.90 eV at 10° from [101], 5.30 along b and 4.76 at 10° from [10−1], with a root mean square of 5.72. On their own k-mesh, these sums have 0.25 states per eV and atom at the Fermi level.", "The resistivity times λ is 8.54 × 10⁻¹⁶ Ω m² at 10° from [101], 13.3 along b and 16.5 at 10° from [10−1], with a harmonic mean of 11.9."]}, "run_times": {"this_property": ["r²SCAN single point with band energies, 9 runs (12 atoms, 7×7×7 k-mesh): from 13 s (bands at 165 k-points) to 35 s (bands at 1,253 k-points) on 16 vCPUs (AMD EPYC), summing to 3.5 min.", "BoltzTraP2, band interpolation and Boltzmann transport, 3 runs (12 atoms, 6 bands): from 15 s (165 irreducible k-points) to 24 s (1,241 irreducible k-points) on 4 vCPUs (AMD EPYC), summing to 57 s.", "BoltzTraP2, band interpolation and Boltzmann transport (12 atoms, 6 bands, 3,757 irreducible k-points): 74 s on 32 vCPUs (AMD EPYC).", "Together these used 98 vCPU-minutes."]}}